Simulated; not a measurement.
{"formula": "KAsSe2", "space_group": "Cc", "property": "an insulator's quasiparticle gap, as photoemission measures it", "method": {"name": "G₀W₀, starting from the crystal as relaxed in r²SCAN+rVV10", "program": "dft", "settings": {"start": "HSE06"}, "as_run": ["G₀W₀ from HSE06, by the DFT code, on the structure that r²SCAN+rVV10 relaxed in the DFT code, with the screening's full dependence on frequency and without spin–orbit coupling or phonons."], "by_quantity": ["band gap, least direct gap: G₀W₀ from HSE06"], "in_general": "One step of many-body perturbation theory corrects a starting functional's band edges for screened exchange and correlation. Excitons, phonons and spin–orbit coupling, which usually lower absorption edges, are left out. Started from r²SCAN it averaged 0.1 eV above 24 simple solids' measured gaps, and started from HSE06 0.3, scattering by 0.2. From r²SCAN, shallow filled d levels left gaps too narrow, by 1.4 eV in CuCl and 0.5 in ZnO, probably partly because our basis is incomplete. The DFT code calculates the quasiparticle levels. Our own scripts extrapolate them in plane waves and k-points, interpolate the corrections onto the crystal's denser bands, and for heavy atoms may estimate spin–orbit coupling from its effect in r²SCAN.", "caveats": ["It is sometimes given in P1, a subgroup of this structure's Cc."]}, "notes": ["G₀W₀ from HSE06, by the DFT code, on the structure that r²SCAN+rVV10 relaxed in the DFT code, with the screening's full dependence on frequency and without spin–orbit coupling or phonons."], "caution": "Some of these results are doubtful; see the notes after them.", "values": {"band_gap_by_G₀W₀_from_HSE06_in_eV": 3.04, "least_direct_gap_by_G₀W₀_from_HSE06_in_eV": 3.13, "excess_of_the_least_direct_gap_over_the_band_gap_by_G₀W₀_from_HSE06_in_eV": 0.09}, "structure": {"cell": {"a": 7.72, "b": 10.449, "c": 12.673, "beta": 108.74}, "sites": [["K", "4a", 0, 0.028, 0], ["K", "4a", 0.0606, 0.2808, 0.7653], ["As", "4a", 0.014, 0.4275, 0.4419], ["As", "4a", 0.0683, 0.3412, 0.173], ["Se", "4a", 0.3057, 0.4881, 0.2085], ["Se", "4a", 0.3557, 0.2259, 0.004], ["Se", "4a", 0.3409, 0.0529, 0.7416], ["Se", "4a", 0.3773, 0.1285, 0.4764]], "relaxed_in": "r²SCAN+rVV10", "starting_structure": "a calculated one from the Materials Project"}, "notes_on_the_results": {"notes": ["Band gap by G₀W₀: 3.04 eV, indirect, from a point near k = (0, 0.35, 0) to a point near k = (0.05, 1, −0.21). The least direct gap is 3.13 eV, at a point near k = (0, 1, 0.17). Here k is in the reciprocal axes of the conventional cell.", "In HSE06, G₀W₀'s two edge states lie 2.29 eV apart. With bare exact exchange in place of HSE06's exchange and correlation they would lie 7.6 eV apart, so screening takes back 4.6 eV. The quasiparticles' weights Z are 0.77 at the top and 0.80 at the bottom.", "Convergence: 12 k-points, with the screening and the empty bands cut off at 100 eV, give an unconverged 2.98 eV. Extrapolating the mesh, from 4 and 12 points, changes that by 0.00 eV. Extrapolating the basis, by runs with harder PAW files and cutoffs of up to 260 eV on a coarser mesh, from r²SCAN, and by a remainder that is fitted to higher cutoffs in small cells, changes it by +0.06 eV. An edge lies between the mesh's points, where the correction is interpolated. The numerical error is about ±0.05 eV, mostly from the basis.", "Spin–orbit coupling narrows r²SCAN's gap by 0.08 eV."], "on_the_method": {"caveats": ["An edge lies between the mesh's points, where the correction is interpolated. The numerical error is about ±0.05 eV, mostly from the basis."], "uncertainty_of_the_calculation": {"band gap": "0.05 eV"}}}, "run_times": {"this_calculation": ["G₀W₀@HSE06 quasiparticle energies with their ground state, 2 runs (16 atoms, 1,211 bands, 100 eV screening cutoff): 27 s (4 k-points) and 4.5 min (12 k-points) on 16 vCPUs.", "G₀W₀@r²SCAN quasiparticle energies with their ground state, 2 runs (16 atoms, 2 k-points): 27 s (1,211 bands, 100 eV screening cutoff) and 41 s (1,295 bands, 105 eV screening cutoff) on 4 vCPUs (AMD EPYC).", "G₀W₀@r²SCAN quasiparticle energies with their ground state (16 atoms, 2 k-points, 2,441 bands, 165 eV screening cutoff): 55 s on 16 vCPUs (AMD EPYC).", "G₀W₀@r²SCAN quasiparticle energies with their ground state (16 atoms, 2 k-points, 4,720 bands, 260 eV screening cutoff): 2.0 min on 60 vCPUs (AMD EPYC).", "r²SCAN+rVV10 single point with band energies (16 atoms, 24 k-points, bands at 4 k-points): 32 s on 4 vCPUs (Intel Xeon).", "r²SCAN single point (16 atoms, 24 k-points): 16 s on 4 vCPUs (AMD EPYC).", "r²SCAN single point (16 atoms, 75 k-points): 11 s on 16 vCPUs (AMD EPYC).", "r²SCAN single point with band energies, 2 runs (16 atoms, 24 k-points): 17 s (bands at 80 k-points) and 19 s (bands at 58 k-points) on 16 vCPUs (AMD EPYC).", "r²SCAN single point with band energies, 2 runs (16 atoms, 24 k-points): 18 s (bands at 5 k-points) and 21 s (bands at 10 k-points) on 4 vCPUs (AMD EPYC).", "r²SCAN+SOC single point with band energies (16 atoms, 24 k-points, with a search for the band edges over many further k-points): 78 s on 16 vCPUs (Intel Xeon).", "Together these used 4.3 vCPU-hours."]}}